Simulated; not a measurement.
{"formula": "Th5Pb4", "space_group": "P6_3/mcm", "property": "orbital make-up of the electronic states", "method": {"name": "r²SCAN, with Löwdin's projections of the states", "program": "our DFT code", "known_error": "In our tests on 61 crystals, our DFT code and VASP agreed within 0.05 eV on a centre and 1 point on a share nine times in ten, but another choice of orbitals often changes a share by 10 to 60% of itself, and typically moves a centre by 0.1 eV, or by 0.3 for an early metal's d and 0.7 for a metal's p."}, "notes": ["Our DFT code projects the states on free atoms' orbitals, made orthogonal by Löwdin's method, and our own script averages over energy, so counts and shares are approximate.", "A shell's centre is the mean energy of the middle 80% of its filled states, over all its element's atoms, and its marks are the means around their 10% and 90% points. Its count includes its share of the bonds, so a formally empty shell has one too.", "Energies are from the Fermi level, and states are counted down to −12 eV, or −17 for Th 6d, Pb 6s and Pb 6p. A shell may have gaps between its marks, so its centre is a mean and needn't be a level. Weight in a distant band can pull a mark far out, and the centre too.", "Densities of states are of both spins, and are converged to about 5%, except beside narrow peaks and in dips. Those at the Fermi level are averaged over about 0.1 eV, so beside a steep edge they take in its tail.", "The rest of the states lies in shells that aren't named, such as most elements' outer s, or in no orbital, as between the atoms. Most metals' empty p shells aren't projected on, so their neighbours' counts and shares take in part of that weight.", "The d shell of Th is wide enough to take in part of the neighbours' states, so its weight in the filled states and at the Fermi level can be too high.", "The f shell of Th is empty in the free atom, so its count is mixed in from other states, and its weight in the filled states and at the Fermi level depends much on the projection.", "These states are calculated without spin–orbit coupling, which would split Pb 6p, Th 5f and Th 6d."], "caution": "The crystal's structure or ground state is in some doubt; see the notes after the results.", "values": {"filled_shells": {"Th 6d": {"electrons_per_atom": 2.9, "centre_eV": -1.56, "lower_mark_eV": -5.9, "upper_mark_eV": -0.3}, "Th 5f": {"electrons_per_atom": 0.4, "centre_eV": -1.06, "lower_mark_eV": -3.6, "upper_mark_eV": -0.2}, "Pb 6s": {"electrons_per_atom": 1.4, "centre_eV": -8.55, "lower_mark_eV": -9.3, "upper_mark_eV": -7.0}, "Pb 6p": {"electrons_per_atom": 2.7, "centre_eV": -1.93, "lower_mark_eV": -3.5, "upper_mark_eV": -0.6}}, "states_at_the_fermi_level_per_eV_per_atom": 0.64, "mean_states_per_eV_per_atom_in_ranges_from_the_fermi_level": {"−1.5 to 0 eV": 0.95, "−0.3 to 0 eV": 0.89, "0 to 0.3 eV": 0.59, "0 to 1.5 eV": 0.99}, "shares_at_the_fermi_level_percent": {"Th 6d": 61, "Th 5f": 18, "Pb 6p": 15, "Pb 6s": 1, "the rest": 5}, "states_at_the_fermi_level_per_eV_per_atom_of_its_element": {"Th 6d": 0.7, "Th 5f": 0.21, "Pb 6s": 0.009, "Pb 6p": 0.22}}, "structure": {"cell": {"a": 9.833, "c": 6.643}, "sites": [["Th", "4d", "1/3", "2/3", 0], ["Th", "6g", 0.2796, 0, 0.25], ["Pb", "2b", 0, 0, 0], ["Pb", "6g", 0.6192, 0, 0.25]], "relaxed_in": "r²SCAN", "starting_structure": "a calculated one from the Materials Project"}, "ground_state": {"method": "r²SCAN", "program": "our DFT code", "energy_above_hull_meV_per_atom": 0, "magnetic_order": "none"}, "notes_on_the_results": {"notes": ["Within 1.5 eV of the Fermi level the density of states, per eV and atom and averaged over about 0.1 eV, is highest (2.32) at the upper end of that range. Within 1.5 eV of the Fermi level it is lowest (0.41) at +0.35 eV.", "The remaining notes are on the crystal's structure and ground state.", "Learned potentials relaxed some other structures of this formula and put them higher, and DFT didn't calculate them, so one may still be lower."]}, "run_times": {"this_property": ["Our DFT code, r²SCAN single point with density of states (18 atoms, 96 k-points, 640-point k-mesh for the density of states): 65 s on 16 vCPUs (AMD EPYC)."]}}